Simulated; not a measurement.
{"material": "amorphous Al₀.₇Mg₀.₃O₁.₃₅ on GaAs", "family": "amorphous insulators on silicon, germanium and other cubic channels", "design": {"channel": "GaAs", "host": "Al", "guest": "Mg", "share": 0.3, "nitrogen": 0}, "what": "one cell of amorphous Al₀.₇Mg₀.₃O₁.₃₅", "formula": "Al38Mg16O73", "method": "Quenched from the melt with the learned potential PET-MAD, which also gave the vibrations, and relaxed with its cell in r²SCAN (our DFT code). The gap with vibrations is from one snapshot, so its difference from the gap at rest is noisy. A gap is at Γ. It passes over one filled level for every 20 anions, and up to as many empty ones that are spread over fewer than ten atoms. Our DFT code is version 0.2.0, and VASP is version 6.6.1, in our patched build r10. PET-MAD gives forces in two ways, as the gradient of its energy and by a quicker direct prediction, which needn't agree with it. This cell was quenched with the gradient, and the glasses in the method's own check against measurements with the direct forces. The optical permittivity is from r²SCAN in VASP.", "check_against_measurements": {"summary": "This method failed its check, against internal photoemission from one group on 12 channels and photoemission from seven groups on silicon. Between channels, a change in the insulator's conduction edge over the channel's valence edge was 0.68 eV off (root mean square), where 0.5 was allowed and predicting no change gives 0.70. A change of insulator was 0.69 eV off for electrons, against 0.64, and 0.87 for holes, against 0.92. Without silica, both were about twice as far off as predicting no change. Against internal photoemission, the conduction edges of insulators other than silica lay 0.5 eV too low on silicon, on average, and 0.5 eV too high on germanium. Barriers for holes were 0.7 eV too high on average, and Al₂O₃'s and HfO₂'s on silicon 0.9 to 2.3 eV too high. Nine of the alloy channels weren't compared, SiGe among them. The channel's gap, which the barrier for electrons subtracts, is unchecked, as are the density, the permittivity and the bonds.", "properties": {}}, "caveats": ["By our own rule, a cell is partly crystallised if its cations' strongest Bragg peak is over half a perfect crystal's. Glassy ones have 0.15 to 0.4 of it, and some lie between.", "The hybrid's gaps of these glasses can miss those of real films by about 2 eV either way. Silica's is 9.9 eV against a measured 8.9 (Afanas'ev and Stesmans, 2000)."], "quench_ps": 13.8, "partly_crystallised": false, "density_g_cm3": 2.802, "optical_permittivity_zz": 2.64, "gap_ev": {"r2scan": 3.939, "hse06": 5.0, "dielectric_dependent_pbe0": 7.018, "dielectric_dependent_pbe0_with_vibrations": 6.96}, "cations": {"Al": {"anions_around": 4.158, "median_bond_angstrom": 1.779}, "Mg": {"anions_around": 4.75, "median_bond_angstrom": 2.043}}, "largest_force_left_ev_angstrom": 0.012, "structure_from_learned_potential": {"lattice_angstrom": [[11.504, 0.0, 0.0], [0.0, 11.504, 0.0], [0.0, 0.0, 11.504]], "sites_fractional": [["O", 0.8697, 0.2935, 0.9236], ["O", 0.0051, 0.9204, 0.0114], ["Al", 0.7579, 0.9526, 0.2804], ["O", 0.4142, 0.5364, 0.2148], ["O", 0.0819, 0.7837, 0.1721], ["Al", 0.0582, 0.2227, 0.4375], ["O", 0.2671, 0.6595, 0.3532], ["O", 0.069, 0.3455, 0.5212], ["O", 0.4014, 0.5518, 0.5808], ["Al", 0.5968, 0.7612, 0.3483], ["O", 0.2574, 0.8669, 0.3135], ["Al", 0.94, 0.2737, 0.0634], ["O", 0.7455, 0.6818, 0.6298], ["Al", 0.2225, 0.5152, 0.3941], ["O", 0.5736, 0.9406, 0.8489], ["Al", 0.9226, 0.3751, 0.7928], ["O", 0.8829, 0.6856, 0.2727], ["Al", 0.2299, 0.8765, 0.717], ["Al", 0.615, 0.4635, 0.0403], ["O", 0.4786, 0.762, 0.2307], ["Al", 0.5247, 0.7938, 0.8616], ["Al", 0.2456, 0.0927, 0.5528], ["Al", 0.1496, 0.7589, 0.3065], ["Al", 0.3577, 0.6517, 0.6832], ["O", 0.1345, 0.4801, 0.2725], ["O", 0.0009, 0.2592, 0.3045], ["Al", 0.4871, 0.218, 0.0823], ["Mg", 0.3769, 0.5003, 0.9095], ["O", 0.8895, 0.1328, 0.1099], ["Mg", 0.9772, 0.4944, 0.5384], ["Al", 0.5335, 0.0758, 0.2619], ["O", 0.5812, 0.3135, 0.0105], ["O", 0.6287, 0.616, 0.3593], ["O", 0.8659, 0.4124, 0.6476], ["O", 0.5447, 0.2218, 0.2248], ["O", 0.8707, 0.9081, 0.1833], ["O", 0.8671, 0.6924, 0.0293], ["O", 0.5316, 0.0213, 0.6266], ["Al", 0.8628, 0.026, 0.5254], ["Al", 0.6355, 0.6427, 0.7235], ["O", 0.3392, 0.2301, 0.0558], ["Mg", 0.8814, 0.5168, 0.9967], ["Mg", 0.2454, 0.5199, 0.142], ["O", 0.8969, 0.4729, 0.385], ["Al", 0.8712, 0.76, 0.6606], ["Al", 0.6335, 0.0152, 0.9705], ["O", 0.206, 0.2083, 0.8684], ["O", 0.5744, 0.084, 0.4098], ["O", 0.7224, 0.8369, 0.3693], ["O", 0.4007, 0.1327, 0.8006], ["O", 0.7582, 0.915, 0.9834], ["O", 0.3434, 0.0127, 0.4716], ["O", 0.7292, 0.4564, 0.942], ["Al", 0.0082, 0.892, 0.8578], ["Mg", 0.8868, 0.7798, 0.4155], ["O", 0.4253, 0.3686, 0.8193], ["O", 0.8468, 0.0364, 0.3704], ["O", 0.4973, 0.3055, 0.6032], ["O", 0.7218, 0.1303, 0.9329], ["Mg", 0.2778, 0.774, 0.9379], ["O", 0.6662, 0.2754, 0.7693], ["Mg", 0.7839, 0.5524, 0.283], ["O", 0.2612, 0.9361, 0.0293], ["Al", 0.3724, 0.7747, 0.3463], ["Al", 0.4343, 0.6609, 0.1046], ["Mg", 0.6177, 0.2599, 0.3819], ["O", 0.9733, 0.0292, 0.8166], ["Mg", 0.0899, 0.1359, 0.7575], ["Mg", 0.3222, 0.0886, 0.9507], ["O", 0.8902, 0.8008, 0.8102], ["Al", 0.9262, 0.7632, 0.1542], ["O", 0.1737, 0.1245, 0.4191], ["O", 0.9616, 0.1462, 0.5245], ["O", 0.4593, 0.788, 0.9994], ["O", 0.2442, 0.7537, 0.6206], ["O", 0.2557, 0.2255, 0.6247], ["O", 0.1466, 0.5483, 0.523], ["O", 0.989, 0.4902, 0.8637], ["Mg", 0.7216, 0.4523, 0.5625], ["O", 0.4981, 0.066, 0.0307], ["Al", 0.4392, 0.4197, 0.5169], ["Al", 0.3156, 0.267, 0.7677], ["Al", 0.2029, 0.3742, 0.5843], ["Al", 0.4902, 0.9814, 0.4885], ["O", 0.3909, 0.0278, 0.243], ["O", 0.4863, 0.8296, 0.4383], ["O", 0.0859, 0.2581, 0.0708], ["Al", 0.1154, 0.6951, 0.5531], ["Al", 0.1303, 0.9233, 0.1075], ["O", 0.8828, 0.879, 0.5619], ["Al", 0.8728, 0.9946, 0.0525], ["O", 0.6648, 0.7155, 0.8623], ["O", 0.7315, 0.2853, 0.5109], ["Al", 0.7896, 0.7741, 0.9247], ["O", 0.2974, 0.3947, 0.457], ["O", 0.2331, 0.443, 0.9877], ["O", 0.1264, 0.023, 0.2218], ["Al", 0.7084, 0.2901, 0.9188], ["Mg", 0.9736, 0.0982, 0.2551], ["O", 0.9166, 0.4143, 0.1373], ["Al", 0.8622, 0.2494, 0.5971], ["O", 0.5404, 0.4103, 0.4029], ["O", 0.9825, 0.6641, 0.6194], ["Mg", 0.6259, 0.1734, 0.6184], ["O", 0.6573, 0.4806, 0.1855], ["O", 0.6387, 0.9883, 0.1941], ["Mg", 0.4192, 0.9195, 0.1096], ["O", 0.6164, 0.497, 0.6914], ["Al", 0.2098, 0.2917, 0.0015], ["Mg", 0.1544, 0.513, 0.8436], ["Mg", 0.8372, 0.1225, 0.8013], ["O", 0.2831, 0.6716, 0.0786], ["Al", 0.465, 0.0048, 0.7597], ["O", 0.9553, 0.2396, 0.7286], ["O", 0.4952, 0.7106, 0.732], ["Al", 0.2545, 0.0241, 0.3207], ["Al", 0.5444, 0.5071, 0.2866], ["O", 0.1409, 0.8282, 0.8305], ["O", 0.2163, 0.4042, 0.7307], ["O", 0.2928, 0.6248, 0.8219], ["Al", 0.9907, 0.4104, 0.2759], ["O", 0.3648, 0.8897, 0.7886], ["O", 0.7832, 0.1037, 0.6358], ["O", 0.5026, 0.5592, 0.0055], ["O", 0.0632, 0.7668, 0.4278], ["O", 0.1803, 0.0087, 0.6616], ["Al", 0.5494, 0.3677, 0.7345]]}, "structure_after_r2scan": {"lattice_angstrom": [[11.465, 0.003, -0.283], [0.003, 11.411, -0.149], [-0.283, -0.149, 11.704]], "sites_fractional": [["O", 0.8738, 0.2958, 0.9212], ["O", 0.0053, 0.9213, 0.0098], ["Al", 0.7596, 0.9458, 0.2813], ["O", 0.4128, 0.5377, 0.2114], ["O", 0.0802, 0.7835, 0.1724], ["Al", 0.053, 0.2228, 0.4393], ["O", 0.2685, 0.6596, 0.3544], ["O", 0.0681, 0.3459, 0.5248], ["O", 0.3947, 0.5473, 0.5852], ["Al", 0.6005, 0.7677, 0.3451], ["O", 0.26, 0.867, 0.3078], ["Al", 0.9468, 0.2716, 0.0597], ["O", 0.7374, 0.6774, 0.6322], ["Al", 0.2206, 0.516, 0.3956], ["O", 0.5737, 0.9359, 0.8411], ["Al", 0.9249, 0.3776, 0.7951], ["O", 0.8848, 0.686, 0.271], ["Al", 0.2242, 0.8778, 0.7213], ["Al", 0.6174, 0.4579, 0.0473], ["O", 0.4777, 0.7628, 0.2278], ["Al", 0.5198, 0.7928, 0.8642], ["Al", 0.2409, 0.0887, 0.5526], ["Al", 0.1497, 0.7611, 0.3073], ["Al", 0.3502, 0.6475, 0.6868], ["O", 0.1353, 0.4797, 0.2699], ["O", 0.0001, 0.2589, 0.305], ["Al", 0.4975, 0.2108, 0.0832], ["Mg", 0.38, 0.4972, 0.9107], ["O", 0.8919, 0.1346, 0.1076], ["Mg", 0.977, 0.494, 0.5346], ["Al", 0.5312, 0.0783, 0.277], ["O", 0.5876, 0.306, 0.0124], ["O", 0.6289, 0.6203, 0.3565], ["O", 0.8731, 0.4201, 0.6509], ["O", 0.556, 0.2174, 0.2266], ["O", 0.8683, 0.9098, 0.1809], ["O", 0.8677, 0.6931, 0.028], ["O", 0.5282, 0.0208, 0.629], ["Al", 0.8609, 0.0284, 0.5226], ["Al", 0.6281, 0.647, 0.7243], ["O", 0.3482, 0.2226, 0.052], ["Mg", 0.8842, 0.5154, 0.9989], ["Mg", 0.2451, 0.5194, 0.1411], ["O", 0.9022, 0.4743, 0.379], ["Al", 0.8633, 0.7623, 0.6572], ["Al", 0.6368, 0.0165, 0.9558], ["O", 0.2075, 0.2046, 0.8645], ["O", 0.5688, 0.0964, 0.4249], ["O", 0.7335, 0.8321, 0.3713], ["O", 0.4048, 0.1334, 0.804], ["O", 0.7572, 0.9147, 0.9824], ["O", 0.3392, 0.0121, 0.4713], ["O", 0.7279, 0.455, 0.9514], ["Al", 0.0053, 0.8928, 0.8582], ["Mg", 0.894, 0.774, 0.4206], ["O", 0.4283, 0.3684, 0.8157], ["O", 0.8478, 0.0376, 0.3689], ["O", 0.4991, 0.3068, 0.5992], ["O", 0.7256, 0.13, 0.9239], ["Mg", 0.2775, 0.7739, 0.9397], ["O", 0.6702, 0.2779, 0.7681], ["Mg", 0.7825, 0.5547, 0.2864], ["O", 0.264, 0.9333, 0.0335], ["Al", 0.3749, 0.7731, 0.3399], ["Al", 0.4332, 0.6594, 0.1033], ["Mg", 0.6238, 0.2723, 0.3806], ["O", 0.9706, 0.0284, 0.812], ["Mg", 0.0856, 0.1329, 0.7542], ["Mg", 0.3273, 0.0785, 0.946], ["O", 0.8862, 0.7979, 0.8085], ["Al", 0.9246, 0.7622, 0.1562], ["O", 0.1649, 0.12, 0.4206], ["O", 0.96, 0.1496, 0.5267], ["O", 0.4595, 0.7865, 0.9988], ["O", 0.2382, 0.7524, 0.6279], ["O", 0.2605, 0.2237, 0.6241], ["O", 0.143, 0.5536, 0.5169], ["O", 0.991, 0.4943, 0.8695], ["Mg", 0.7227, 0.4651, 0.5797], ["O", 0.5107, 0.0588, 0.0305], ["Al", 0.4365, 0.4185, 0.5147], ["Al", 0.3154, 0.2642, 0.7702], ["Al", 0.2062, 0.3717, 0.586], ["Al", 0.487, 0.984, 0.4903], ["O", 0.388, 0.0351, 0.2471], ["O", 0.4909, 0.8343, 0.4327], ["O", 0.0934, 0.2555, 0.0653], ["Al", 0.1112, 0.6998, 0.5485], ["Al", 0.1345, 0.9205, 0.1077], ["O", 0.8784, 0.8822, 0.5645], ["Al", 0.875, 0.9937, 0.0525], ["O", 0.6611, 0.7144, 0.8631], ["O", 0.7329, 0.2988, 0.5125], ["Al", 0.7904, 0.7726, 0.922], ["O", 0.2912, 0.3912, 0.4575], ["O", 0.2399, 0.4376, 0.9863], ["O", 0.1258, 0.0234, 0.2193], ["Al", 0.711, 0.2909, 0.9183], ["Mg", 0.9738, 0.0956, 0.2546], ["O", 0.9219, 0.4113, 0.1337], ["Al", 0.8623, 0.2544, 0.5973], ["O", 0.5317, 0.415, 0.4021], ["O", 0.9716, 0.6713, 0.5984], ["Mg", 0.6211, 0.174, 0.605], ["O", 0.6555, 0.4706, 0.1939], ["O", 0.6217, 0.9708, 0.22], ["Mg", 0.4328, 0.9203, 0.1165], ["O", 0.6138, 0.4986, 0.6989], ["Al", 0.2166, 0.2855, 0.9996], ["Mg", 0.1561, 0.5113, 0.8474], ["Mg", 0.8347, 0.126, 0.7945], ["O", 0.2813, 0.6695, 0.0732], ["Al", 0.463, 0.0044, 0.7566], ["O", 0.9531, 0.2411, 0.73], ["O", 0.4876, 0.7139, 0.7317], ["Al", 0.2532, 0.0258, 0.3207], ["Al", 0.5424, 0.5077, 0.2871], ["O", 0.1379, 0.8305, 0.83], ["O", 0.2133, 0.4035, 0.7316], ["O", 0.2939, 0.6236, 0.824], ["Al", 0.9921, 0.4101, 0.2735], ["O", 0.3596, 0.8963, 0.7955], ["O", 0.7806, 0.1087, 0.6269], ["O", 0.5058, 0.5565, 0.012], ["O", 0.0686, 0.778, 0.4261], ["O", 0.1767, 0.0076, 0.6585], ["Al", 0.5493, 0.3669, 0.7334]]}, "run_times": ["r²SCAN and HSE06 on the channel's crystal in our DFT code (8 atoms): 46 s on 16 vCPUs (Intel Xeon).", "melt and quench of the insulator on the channel with PET-MAD, 10 runs (255 atoms): 782 to 1,379 s each on 16 vCPUs (AMD EPYC, Intel Xeon).", "r²SCAN relaxation of the stack in our DFT code, 10 runs (255 atoms): 209 to 495 s each on 16 vCPUs (Intel Xeon).", "melt, quench and vibrations of the glass with PET-MAD, on its energy's gradient, 6 runs (127 atoms): 3,859 to 5,765 s each on 4 vCPUs (AMD EPYC).", "r²SCAN relaxation of the glass in our DFT code, 6 runs (127 atoms): 131 to 364 s each on 16 vCPUs (AMD EPYC, Intel Xeon).", "levels of the glass in our DFT code, once with HSE06 and twice with dielectric-dependent PBE0, 6 runs (127 atoms): 166 to 451 s each on 16 vCPUs (AMD EPYC, Intel Xeon)."]}